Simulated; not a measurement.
{"formula": "KCeP4O12", "space_group": "P2_1", "property": "band gap", "method": {"name": "HSE06, without phonons or spin–orbit coupling", "program": "dft", "known_error": "We have no test on such magnets, and in our tests on 44 magnetic insulators of 3d metals HSE06 missed the measured gap by 0.7 eV on average."}, "notes": ["Coordinates of k are in the reciprocal axes of the conventional cell.", "The remaining notes are on the crystal's structure and ground state.", "r²SCAN+U can choose the wrong magnetic order, or give one to a crystal that really has none."], "caution": "The crystal's structure or ground state is in some doubt; see the notes after the results.", "values": {"band_gap_eV": 4.87, "gap_type": "direct", "valence_top_at": "zone-boundary point k = (0.5, 0, −0.5)", "conduction_bottom_at": "zone-boundary point k = (0.5, 0, −0.5)", "least_direct_gap_eV": 4.87, "sizes_of_the_largest_moments_within_atomic_spheres_μB": {"Ce": 0.95}}, "structure": {"cell": {"a": 7.316, "b": 8.547, "c": 8.06, "beta": 91.94}, "sites": [["K", "2a", 0.2304, 0.0027, 0.2797], ["Ce", "2a", 0.2658, 0.6853, 0.7592], ["P", "2a", 0.0665, 0.0628, 0.8984], ["P", "2a", 0.1216, 0.4316, 0.3978], ["P", "2a", 0.3981, 0.2618, 0.8934], ["P", "2a", 0.4993, 0.0374, 0.6193], ["O", "2a", 0.0384, 0.2786, 0.3503], ["O", "2a", 0.0437, 0.5662, 0.2758], ["O", "2a", 0.0625, 0.5959, 0.9666], ["O", "2a", 0.1086, 0.4888, 0.5711], ["O", "2a", 0.1843, 0.9225, 0.925], ["O", "2a", 0.1877, 0.2155, 0.8676], ["O", "2a", 0.3309, 0.9394, 0.6115], ["O", "2a", 0.3306, 0.424, 0.3467], ["O", "2a", 0.4189, 0.4203, 0.8208], ["O", "2a", 0.4584, 0.2324, 0.0694], ["O", "2a", 0.4691, 0.6397, 0.5269], ["O", "2a", 0.4901, 0.638, 0.2139]], "relaxed_in": "r²SCAN+U (U = 1 eV on Ce)", "starting_structure": "a calculated one from the Materials Project"}, "ground_state": {"method": "r²SCAN+U", "program": "dft", "energy_above_hull_meV_per_atom": 0, "band_gap_eV": 2.09, "magnetic_order": "ferromagnetic", "kind_of_order_is_decided_in_this_method": false}, "notes_on_the_results": {"notes": ["Both edges belong to the majority spin.", "The remaining notes are on the crystal's structure and ground state.", "The magnetic order is undecided, since the lowest states are too close to rank with confidence."]}, "run_times": {"this_property": ["HSE06 single point with band energies (36 atoms, 16 k-points, bands at 4 k-points, spin-polarised): 23 min on 16 vCPUs (AMD EPYC)."]}}